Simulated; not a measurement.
{"formula": "TlAgMnCl4", "space_group": "P2_1/m", "property": "effective masses", "method": {"name": "r²SCAN+U+rVV10 without spin–orbit coupling or phonons, as the bare bands' conductivity masses, averaged over each edge's carriers at 300 K", "program": "The DFT code and BoltzTraP2 26.3.1"}, "notes": ["A carrier's mass is the harmonic mean over directions.", "The distance to the next band is the least at one k-point, among the states within 0.1 eV of the edge.", "Spin–orbit coupling on its heavy atoms can change the masses markedly.", "The moments are held in their order, which a real crystal may have lost at 300 K. Another order, even of nearly the same energy, can halve or double a heavy mass.", "These masses can depend strongly on the U, and with the same U two codes differed by a quarter in one of our tests. Real carriers in such a crystal may hop as small polarons, which are left out.", "Coordinates of k are in the reciprocal axes of the conventional cell.", "The remaining notes are on the crystal's structure and ground state.", "In our tests on five chlorides and bromides, the gap in r²SCAN with a U was up to 1.5 eV too narrow.", "With spin–orbit coupling a gap in r²SCAN+U+rVV10 is usually too narrow, so it needn't be nearer the real one than the gap without.", "r²SCAN+U+rVV10 can choose the wrong magnetic order, or give one to a crystal that really has none."], "caution": "Some of these results are doubtful; see the notes after them.", "values": {"electron_mass_mₑ": 0.56, "electron_masses_by_direction_mₑ": {"along [10−1]": 0.44, "along b": 0.6, "at 19° from [101]": 0.7}, "electron_density_of_states_mass_mₑ": 0.55, "effective_density_of_conduction_states_at_300_K_per_cm3": 1e+19, "conduction_bottom_at": "zone-boundary point k = (0, 0, 0.5)", "distance_to_the_next_conduction_band_of_its_spin_eV": 0.41, "hole_mass_mₑ": 3.1, "hole_masses_by_direction_mₑ": {"at 6° from c": 2.4, "along b": 2.6, "at 6° from the normal to the bc plane": 5.8}, "hole_density_of_states_mass_mₑ": 4.0, "effective_density_of_valence_states_at_300_K_per_cm3": 2e+20, "valence_top_at": "zone-boundary point k = (0, 0.5, 0.5)", "distance_to_the_next_valence_band_of_its_spin_eV": 0.14}, "structure": {"cell": {"a": 6.274, "b": 6.907, "c": 8.634, "beta": 105.35}, "sites": [["Tl", "2e", 0.2287, 0.25, 0.0488], ["Ag", "2e", 0.1837, 0.25, 0.5316], ["Mn", "2e", 0.7643, 0.25, 0.6717], ["Cl", "2e", 0.5177, 0.25, 0.4149], ["Cl", "2e", 0.6332, 0.25, 0.9017], ["Cl", "4f", 0.0378, -0.0016, 0.7175]], "relaxed_in": "r²SCAN+U+rVV10 (U = 1.7 eV on Mn)", "starting_structure": "a calculated one from the Alexandria database"}, "ground_state": {"method": "r²SCAN+U+rVV10", "program": "dft", "energy_above_hull_meV_per_atom": 79, "magnetic_order": "antiferromagnetic"}, "notes_on_the_results": {"on_the_method": {"known_error": "We have no test on magnets or on bands as narrow as its holes', whose masses depend strongly on the functional and the U, and whose real carriers often hop as small polarons."}}, "run_times": {"this_property": ["r²SCAN+U+rVV10 single point with band energies, 6 runs (14 atoms, 120 k-points, spin-polarised): from 35 s (bands at 26 k-points) to 3.5 min (bands at 320 k-points) on 16 vCPUs (Intel Xeon), summing to 11 min.", "BoltzTraP2, band interpolation and Boltzmann transport (14 atoms, 12 bands, 572 irreducible k-points): 22 s on 4 vCPUs (AMD EPYC).", "Together these used 3.1 vCPU-hours."]}}